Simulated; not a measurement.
{"formula": "Ti7VN8", "space_group": "Fm-3m", "property": "Raman spectrum", "method": {"name": "harmonic modes at Γ, from force constants by displacements in r²SCAN", "program": "The DFT code, with our own scripts for the modes and their symmetries", "known_error": "In our tests on 8 metals, half of 23 measured Raman lines were met within 2.1%, but three were 13 to 15% off."}, "notes": ["Only a few kinds of bond are examined in naming a mode's motion, so it may also stretch others.", "The lines' areas aren't calculated.", "Scattering by magnons is left out.", "The k-points can move a metal's low modes far: in our tests a denser mesh raised one by half in one metal, and made a large imaginary one real in another.", "The remaining notes are on the crystal's structure and ground state.", "r²SCAN can give a metal moments that are too large, or that the real one lacks, and can choose the wrong order."], "caution": "Some of these results are doubtful; see the notes after them.", "values": {"lines_allowed_by_symmetry": 4, "strongest_line_cm-1": null, "strongest_line_percent_of_area": null, "strongest_line_efficiency_1e-9_per_cm_per_sr": null, "total_efficiency_1e-9_per_cm_per_sr": null, "lines": [{"frequency_cm-1": 540, "symmetry": "T2g", "kinetic_energy_and_motion": "N 100%; stretches Ti–N"}, {"frequency_cm-1": 547, "symmetry": "Eg", "kinetic_energy_and_motion": "N 100%; stretches V–N and Ti–N"}, {"frequency_cm-1": 606, "symmetry": "A1g", "kinetic_energy_and_motion": "N 100%; stretches V–N and Ti–N"}, {"frequency_cm-1": 607, "symmetry": "T2g", "kinetic_energy_and_motion": "N 100%; stretches Ti–N"}], "optical_modes_by_where_symmetry_allows_them": {"Raman": "A1g + Eg + 2T2g", "infrared": "7T1u", "neither Raman nor infrared": "A2u + Eu + T1g + 3T2u"}}, "structure": {"cell": {"a": 8.452}, "sites": [["Ti", "4a", 0, 0, 0], ["Ti", "24d", 0, 0.25, 0.25], ["V", "4b", 0.5, 0.5, 0.5], ["N", "8c", 0.25, 0.25, 0.25], ["N", "24e", 0.249, 0, 0]], "relaxed_in": "r²SCAN", "starting_structure": "an ordered model of a disordered alloy, made by putting other elements into a structure from the Materials Project or the Crystallography Open Database and relaxing it with the learned potential PET-OMat"}, "ground_state": {"method": "r²SCAN", "program": "dft", "energy_above_hull_meV_per_atom": 5, "magnetic_order": "ferrimagnetic"}, "notes_on_the_results": {"notes": ["In r²SCAN the crystal has no gap, so any laser would be in resonance.", "A separate calculation of its harmonic spectrum, by frozen waves, found no imaginary mode at its own wavevectors."]}, "run_times": {"this_property": ["r²SCAN finite-difference Γ-point phonons with their ground state (16 atoms, 9×9×9 k-mesh, spin-polarised): 4.3 min on 16 vCPUs (AMD EPYC)."]}}